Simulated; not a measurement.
{"formula": "K3AlP2", "space_group": "P-1", "property": "point defect", "of": {"defect": "Ni on Al's site", "site": ["Al", "2i", 0.3491, 0.2213, 0.5748]}, "method": {"name": "HSE06 supercell at one k-point, with the atoms held where r²SCAN+rVV10 left them after a search in PBEsol, and corrected for its size", "program": "VASP 6.6.1, with our DFT code for the band gap and the permittivities, and pydefect 0.10.1 for the correction", "known_error": "Twelve levels of V to Ni in five semiconductors, none an oxide or halide, lay 0.2 eV too near the valence band on average and up to 0.75."}, "notes": ["Charges from +1 to −3 were calculated, in a supercell of 96 atoms whose images lie 12.3 Å apart. There, at one mean-value k-point, away from Γ, VASP relaxed 30 defect structures with PBEsol, and then, with r²SCAN+rVV10, the best at each charge that the defect held. A relaxation stops, often at its first step in the second functional, once it is predicted to gain under 4 meV more in the first or 8 meV in the second, and that gain is counted. One that runs out of steps may have up to 50 meV left. The size correction (after Kumagai and Oba) uses a static permittivity of 8.7 to 13.0 by axis. Of three sites it is on the one that is lowest at a charge of −1, by 1.28 and 1.28 eV in PBEsol. Its other charges were started only there, and on another site its levels may differ. Of the four sites that Al has, only three were calculated.", "VASP then ran HSE06 on five of the defect's structures and on the perfect cell, with the atoms held. Those are the states that were stable in r²SCAN or might become so, with any other spin that lay lowest in PBEsol but that neither of the two could hold, and the hybrid hasn't tested any other charge. The valence-band top is the perfect cell's highest level, moved by r²SCAN's step from its k-point to the true top, and the gap of 1.4 eV is HSE06's by our DFT code."], "caution": "Some of these results are doubtful; see the notes after them.", "structure": {"cell": {"a": 8.789, "b": 11.744, "c": 15.141, "alpha": 72.58, "beta": 73.25, "gamma": 71.86}, "sites": [["K", "2i", 0.0134, 0.3792, 0.0851], ["K", "2i", 0.0092, 0.425, 0.6597], ["K", "2i", 0.0367, 0.0813, 0.2432], ["K", "2i", 0.1552, 0.0842, 0.807], ["K", "2i", 0.1785, 0.9197, 0.4719], ["K", "2i", 0.2809, 0.2485, 0.8818], ["K", "2i", 0.31, 0.7624, 0.1821], ["K", "2i", 0.3222, 0.398, 0.194], ["K", "2i", 0.326, 0.6217, 0.482], ["K", "2i", 0.3371, 0.573, 0.7448], ["K", "2i", 0.4642, 0.9004, 0.6504], ["K", "2i", 0.4796, 0.1075, 0.0874], ["Al", "2i", 0.0927, 0.8574, 0.9912], ["Al", "2i", 0.1399, 0.2669, 0.4462], ["Al", "2i", 0.3434, 0.6114, 0.9904], ["Al", "2i", 0.3491, 0.2213, 0.5748], ["P", "2i", 0.0126, 0.7072, 0.6568], ["P", "2i", 0.0911, 0.6615, 0.1056], ["P", "2i", 0.1363, 0.1286, 0.5918], ["P", "2i", 0.1722, 0.0128, 0.0377], ["P", "2i", 0.2805, 0.7803, 0.8576], ["P", "2i", 0.3422, 0.3688, 0.4307], ["P", "2i", 0.406, 0.4092, 0.9604], ["P", "2i", 0.4954, 0.828, 0.318]], "relaxed_in": "r²SCAN+rVV10", "starting_structure": "a measured one from the Crystallography Open Database"}, "values": {"stable_charges": null, "transition_levels": null}, "ground_state": {"method": "r²SCAN+rVV10", "program": "our DFT code", "energy_above_hull_meV_per_atom": 0, "magnetic_order": "none"}, "notes_on_the_results": {"notes": ["Its levels in HSE06 aren't settled, since not every run finished soundly.", "Counting from the valence-band top, the study from r²SCAN+rVV10's energies, in the same gap, has (0/−1) at 0.50 eV.", "These further numbers aren't settled. By HSE06's own states, at 0, −1 and −2, (0/−1) lies 0.30 eV above the valence-band top, and (−1/−2) lies 0.04 eV below the conduction-band bottom.", "The remaining notes are on the crystal's structure and ground state.", "An estimate puts this formula's other structure higher. It rests on a stored DFT result in our DFT code's r²SCAN, shifted by a fit to the scale of our DFT code's r²SCAN+rVV10. Only the shift depends on a structure that a learned potential relaxed.", "At its size, the gap in r²SCAN+rVV10 is typically 20 to 40% too narrow, by our tests, and can be under half the real one."]}, "run_times": {"this_property": ["Our DFT code, r²SCAN single point, 2 runs (48 atoms): 13 s (8 k-points) and 27 s (32 k-points) on 16 vCPUs (AMD EPYC).", "Our DFT code, r²SCAN single point with band energies, 3 runs (48 atoms): from 16 s (8 k-points, bands at 7 k-points) to 35 s (8 k-points, bands at 40 k-points) on 16 vCPUs, summing to 72 s.", "Our DFT code, HSE06 single point (48 atoms, 4 k-points): 3.8 min on 32 vCPUs (Intel Xeon).", "Our DFT code, r²SCAN DFPT Γ-point phonons, permittivity and Born charges with their ground state (48 atoms, 18 k-points, further k-points of its own for the field's response): 13 min on 16 vCPUs (Intel Xeon).", "pydefect, finite-size charge corrections, 34 runs: 2 to 3 s each on 4 vCPUs, summing to 70 s.", "Its runs, timed or not, include those on the perfect crystal, and the semilocal search for the defect's structures."]}}